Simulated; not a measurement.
{"formula": "Dy3CuGeSe7", "space_group": "P6_3", "property": "point defect", "of": {"defect": "Ge on Dy's site"}, "method": {"name": "HSE06 supercell at one k-point, with the atoms held where r²SCAN left them after a search in PBEsol, and corrected for its size", "program": "VASP 6.6.1, with our DFT code for the band gap and the permittivities, and pydefect 0.10.1 for the correction"}, "notes": ["Charges from +1 to −1 were calculated, in a supercell of 48 atoms whose images lie 10.2 Å apart. There, at one mean-value k-point, away from Γ, VASP relaxed eleven defect structures with PBEsol, and then, with r²SCAN, the best at each charge that the defect held. A relaxation stops, often at its first step in the second functional, once it is predicted to gain under 4 meV more in the first or 8 meV in the second, and that gain is counted. One that runs out of steps may have up to 50 meV left. The size correction (after Kumagai and Oba) uses a static permittivity of 16.3 to 16.6 by axis.", "Only the nearest neighbours are listed, so longer bonds may be left out.", "The remaining notes are on the crystal's structure and ground state.", "Dy is calculated as trivalent, with its 4f electrons held in the core, so their moment and levels are left out. Its PAW file is pslibrary's, regenerated with an added f projector that was set by agreement with VASP.", "r²SCAN puts Cu's and Ag's filled d levels too high, so such a compound's gap is typically 0.6 to 1.1 eV too narrow, and can close."], "caution": "Some of these results are doubtful; see the notes after them.", "structure": {"cell": {"a": 10.234, "c": 6.168}, "sites": [["Dy", "6c", 0.1411, 0.3574, 0], ["Cu", "2a", 0, 0, 0.4271], ["Ge", "2b", "1/3", "2/3", 0.5832], ["Se", "2b", "1/3", "2/3", 0.2031], ["Se", "6c", 0.0931, 0.5719, 0.746], ["Se", "6c", 0.107, 0.262, 0.4485]], "relaxed_in": "r²SCAN", "starting_structure": "a measured one from the Crystallography Open Database"}, "values": {"host_band_gap_eV": 2.04, "stable_charges": [0, -1], "further_charges_may_be_stable": true, "transition_levels": [{"charges": "0/-1", "above_valence_band_eV": null, "below_conduction_band_eV": null}]}, "ground_state": {"method": "r²SCAN", "program": "our DFT code", "energy_above_hull_meV_per_atom": 7, "magnetic_order_without_4f_moments": "none"}, "notes_on_the_results": {"notes": ["VASP then ran HSE06 on three of the defect's structures and on the perfect cell, with the atoms held. Those are the states that were stable in r²SCAN or might become so, and the hybrid hasn't tested any other charge. The valence-band top is the perfect cell's highest level, moved by r²SCAN's step from its k-point to the true top, and the gap of 2.0 eV is HSE06's by our DFT code. The 4f electrons of Dy are held in the core, so any band edge, level or trapping that they would bring is left out.", "As the Fermi level rises through the gap, the defect's charge goes from 0 to −1. (0/−1) isn't settled: at a charge of 0, the study in r²SCAN, with self-interaction taken out, traps its hole, and the hybrid binds it less than that study does, and by under 0.6 eV if at all, on a structure from that study. It isn't known whether the defect can turn positive.", "Counting from the valence-band top, the study from r²SCAN's energies, in the same gap, has (0/−1) at 0.38 eV.", "At a charge of −1, it has 4 Se at 2.65 to 3.36 Å and 1 Cu at 2.86 Å, where Dy had 7 Se at 2.84 to 3.21 Å and 1 Cu at 3.22 Å (of which 3 Se are now 3.26 to 3.33 Å away), and lies 0.4 Å off the site.", "These further numbers aren't settled. A state at a charge of 0 isn't counted, since a carrier is bound less than in r²SCAN with its self-interaction taken out. If it is counted, then by HSE06's own states, at 0 and −1, (0/−1) lies 0.27 eV above the valence-band top."], "on_the_method": {"known_error": "This sort of defect wasn't checked systematically, but donors' levels deeper than 0.1 eV were 0.3 eV from measured ones on average, and anion vacancies' 0.5 eV."}}, "run_times": {"this_property": ["Our DFT code, r²SCAN single point (24 atoms, 36 k-points): 47 s on 4 vCPUs (AMD EPYC).", "Our DFT code, HSE06 single point with band energies (24 atoms, 45 k-points, bands at 2 k-points): 5.0 min on 32 vCPUs (AMD EPYC).", "Our DFT code, r²SCAN single point with band energies (24 atoms, 45 k-points, bands at 4 k-points): 56 s on 4 vCPUs (AMD EPYC).", "Our DFT code, r²SCAN DFPT Γ-point phonons, permittivity and Born charges with their ground state (24 atoms, 45 k-points, 288-point k-mesh for the field's response in a reduced basis): 59 min on 16 vCPUs (AMD EPYC).", "pydefect, finite-size charge corrections, 16 runs: 2 to 4 s each on 4 vCPUs, summing to 39 s.", "Its runs, timed or not, include those on the perfect crystal, and the semilocal search for the defect's structures."]}}